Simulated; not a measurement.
{"formula": "TeS2", "space_group": "C2", "property": "second-order optical susceptibility", "method": {"name": "r²SCAN perturbation theory to third order, for the electrons at low frequency with the ions held, on the structure from r²SCAN+rVV10", "program": "The DFT code, with our own scripts for the figures over directions", "known_error": "In our tests on CdTe, ZnGeP₂, GaAs and ZnO, whose gaps in r²SCAN are under 1.5 eV, the largest entries were 1.2, 1.2, 1.35 and 3.2 times those measured with infrared light (ZnO's by Zu et al., arXiv:2304.14532), and a smaller entry was far rougher."}, "notes": ["The response has local fields but no excitons, and keeps r²SCAN's own gap, which is about 1.4 eV on its k-mesh, though a mesh can miss the band edges.", "d is half of χ⁽²⁾, in Voigt's notation with x, y and z along a, b and c. Symmetry, and Kleinman's at low frequency, gives the entries that aren't listed, and all change sign in the inverted crystal.", "A powder's d is Kurtz and Perry's root mean square over orientations, which ignores phase matching. The largest d is a size, without its sign.", "The values leave out spin–orbit coupling.", "The remaining notes are on the crystal's structure and ground state.", "The gap in r²SCAN+rVV10 is typically 20 to 30% too narrow, by our tests."], "values": {"powder_d_pm_per_V": 105, "largest_d_with_pump_and_harmonic_polarised_alike_pm_per_V": 201, "light_polarised_for_that_d": "along b", "d_pm_per_V": {"d22": 201, "d16": -75.3, "d23": 67.5, "d14": -20.6}, "refractive_indices_for_light_polarised": {"at θ = 87° from z and φ = 180° from x": 2.53, "along b": 2.944, "at θ = 3° from z and φ = 0° from x": 3.436}, "miller_ratio_pm_per_V": 0.209}, "structure": {"cell": {"a": 7.885, "b": 4.171, "c": 4.919, "beta": 89.94}, "sites": [["Te", "2a", 0, 0, 0], ["S", "4c", 0.097, 0.6262, 0.6438]], "relaxed_in": "r²SCAN+rVV10", "starting_structure": "a guess, made by putting other elements into another crystal's structure, and relaxing or resizing it with learned potentials"}, "ground_state": {"method": "r²SCAN+rVV10", "program": "dft", "energy_above_hull_meV_per_atom": 52, "magnetic_order": "none"}, "notes_on_the_results": {"notes": ["Miller's ratio is the powder's d over the cube of the mean linear susceptibility. The run bounds its own numerical error at 0.04 pm/V in an entry of d."]}, "run_times": {"this_property": ["r²SCAN DFPT Raman tensors and χ⁽²⁾ with their ground state (3 atoms, 180 k-points, 1,584-point k-mesh for the density and further k-points of its own for the field's response): 64 s on 16 vCPUs (AMD EPYC)."]}}